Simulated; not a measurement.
{"formula": "Zr8Pd3Cu", "space_group": "P4/mmm", "property": "relaxed structure and formation energy", "method": {"name": "r²SCAN", "program": "dft", "known_error": "On alloys and other crystals with few anions or none in our tests, it missed measured formation enthalpies by 0.05 eV per atom and volumes by 1.5% on average. Its competing phases and elements may have used any of our builds. Put on one zero, their energies agreed within 0.13 meV per atom in nine of ten, but about one magnetic run in fifty ended in another state."}, "notes": ["A learned potential took the relaxation's first steps, and DFT finished it. No distortion of lower symmetry was looked for, except any that an order of spins or orbitals brings, so the crystal may be unstable against one.", "The hull is built from a list of measured and predicted phases of these elements, in the same method. Most of those were relaxed by a learned potential and then loosely by DFT, which in a few left the potential's cell as it was.", "In our tests the cohesive energies of 22 transition metals missed by 0.4 eV per atom on average, and a compound carries its elements' errors in proportion.", "The states at the Fermi level are averaged over about 0.1 eV.", "A label such as Zr1 counts that element's sites, in the structure's order.", "The formation energy is relative to ω-Zr (lower in r²SCAN than its usual form), fcc Pd (ferromagnetic in r²SCAN, unlike the real metal; the moments lower that metal by about 10 meV per Pd atom) and fcc Cu.", "Our list of phases has no other structure of this formula, so none was compared."], "structure": {"cell": {"a": 3.303, "c": 21.845}, "sites": [["Zr", "2g", 0, 0, 0.1721], ["Zr", "2g", 0, 0, 0.3291], ["Zr", "2h", 0.5, 0.5, 0.0784], ["Zr", "2h", 0.5, 0.5, 0.4236], ["Pd", "1a", 0, 0, 0], ["Pd", "2h", 0.5, 0.5, 0.2505], ["Cu", "1b", 0, 0, 0.5]], "relaxed_in": "r²SCAN", "before_relaxation": {"source": "a guess, made by putting other elements into another crystal's structure, and relaxing or resizing it with learned potentials", "space_group": "P4/mmm", "cell": {"a": 3.306, "c": 21.947}, "sites": [["Zr", "2g", 0, 0, 0.1723], ["Zr", "2g", 0, 0, 0.3305], ["Zr", "2h", 0.5, 0.5, 0.0785], ["Zr", "2h", 0.5, 0.5, 0.4249], ["Pd", "1a", 0, 0, 0], ["Pd", "2h", 0.5, 0.5, 0.2509], ["Cu", "1b", 0, 0, 0.5]]}}, "values": {"formation_energy_eV_per_atom": -0.397, "energy_above_hull_meV_per_atom": 3, "cohesive_energy_eV_per_atom": 5.54, "band_gap_eV": 0.0, "states_at_fermi_level_per_eV_per_atom": 0.62, "unenhanced_sommerfeld_coefficient_mJ_per_K2_per_mol_of_atoms": 1.45, "density_g_per_cm3": 7.75, "volume_Å3_per_atom": 19.86, "magnetic_order": "none", "dimensions_of_bonding": 3, "is_polar": false, "nearest_neighbours_Å": {"Zr–Cu": 2.87, "Zr–Pd": 2.9}, "neighbours": {"Zr1, Zr2 and Zr3": "4 Pd at 2.90 Å and 9 Zr at 3.11 to 3.43 Å", "Zr4": "4 Cu at 2.87 Å and 9 Zr (4 at 3.12, 4 at 3.30 and 1 at 3.34 Å)", "Pd1 and Pd2": "8 Zr at 2.90 Å and 4 Pd at 3.30 Å", "Cu": "8 Zr at 2.87 Å and 4 Cu at 3.30 Å"}, "lowest_mixture_of_other_formulas": [{"formula": "Zr2Pd", "space_group": "I4/mmm", "share_of_atoms": 0.75, "formation_energy_eV_per_atom": -0.49, "structure_is_from": "the Materials Project"}, {"formula": "Zr2Cu", "space_group": "I4/mmm", "share_of_atoms": 0.25, "formation_energy_eV_per_atom": -0.128, "structure_is_from": "the Materials Project"}], "energy_above_that_mixture_meV_per_atom": 3}, "notes_on_the_results": {"notes": ["The relaxed crystal is itself among the listed phases, one built by analogy with a form of Zr₈Pd₃Ag.", "No lower state came from starting with parallel or opposed spins."]}, "run_times": {"relaxation_and_ground_state": ["The learned potential PET-MAD, first guess at the structure, which DFT may not use (12 atoms): 10 s on 4 vCPUs (AMD EPYC).", "r²SCAN single point, 14 runs (12 atoms): from 12 s (50 k-points, spin-polarised) to 30 s (128 k-points, spin-polarised, light settings) on 4 vCPUs (AMD EPYC), summing to 4.8 min.", "r²SCAN single point (24 atoms, 64 k-points, spin-polarised, light settings): 33 s on 16 vCPUs (AMD EPYC).", "r²SCAN relaxation, 2 runs (12 atoms): 12 s (162 k-points, 5 steps) and 16 s (484 k-points, 4 steps) on 16 vCPUs (AMD EPYC).", "r²SCAN single point with band energies (12 atoms, 196 k-points, bands at 120 k-points): 13 s on 16 vCPUs (AMD EPYC).", "Together these used 40 vCPU-minutes."]}}